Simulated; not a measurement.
{"title": "Diffusion of H through TiSi, as an interstitial", "series": ["H in silicides, between the sites", "Light impurities in TiSi, between the sites"], "method": "Plane-wave PAW DFT in VASP 6.6.1, in a neutral periodic cell of the ideal crystal, of fixed size, with no spin–orbit coupling. The supercells have no spin, though PBEsol tested the guest's main structures for a moment. The learned potentials PET-MAD-S 1.6 and PET-OMat-S 1.0 proposed structures and shaped the optimiser's steps, and give none of the values. r²SCAN relaxed them with quicker settings: a coarse 2×2×2 k-mesh, a smearing of 0.2 eV, a cutoff of 400 eV, and softer PAW datasets, some with fewer semicore shells. Those also gave the guest's force constants, by central differences with the host held still. Its final energies are single points at 500 eV, with the recommended or harder datasets, on a 5×5×5 mesh in the coarse mesh's density (Harris's energy), extrapolated from a smearing of 0.1 eV to none. For those each structure was given any symmetry that it had within 0.1 Å, and stretched to those datasets' lattice, which was relaxed at 800 eV. r²SCAN+rVV10, PBEsol and RPBE gave single points at those structures on the coarse mesh, stretched to each one's own lattice (for r²SCAN+rVV10 only to first order, by the pressure), and take r²SCAN's correction for the mesh and its force constants. Each relaxed its own gases and elements.", "search": "Between them the potentials found 10 forms and tried 45 paths. r²SCAN's runs on those that could matter numbered 8 for single points, 1 for relaxations and 3 for searches for saddles. Each new saddle that converged was followed down to its ends. Twenty random cases were searched again, harder and from another seed but with the same potentials. They gave no path that was over 0.02 eV (1%) lower. The guest may push out a host atom that stays near, but the crystal has no other defect. In a real film, grain boundaries are often much faster than the lattice.", "definitions": "A migration barrier is the highest saddle of the lowest path found on which the guest can travel without end in those directions, over its lowest form. Directions are on the conventional cell's three axes. The diffusivity is a lone interstitial's, from harmonic transition-state theory for each hop found, summed over the crystal's network of them. It counts only the guest's own vibrations, and leaves out the host's, tunnelling, recrossing, expansion, melting and changes of phase. The theory fails where a barrier is under a few kT, and an error of 0.1 eV is 0.75 decades at 400 °C. The activation energy and D₀ are those of the tangent to ln D against 1/kT. The permeability is the interstitials' steady flux times a film's thickness, with 1 bar of each named gas on one side and no guest on the other. It assumes a dilute solution, surfaces in equilibrium with the gases, and that no compound of the guest forms, so under a reactive gas it's only a coefficient, to be scaled down to the guest's real activity. A relaxation volume is the defect's swelling of the crystal at a fixed shape: the rise in the cell's pressure times its volume, over the bulk modulus for an even scaling of the perfect crystal. A free crystal's can differ much where the crystal is anisotropic or its atoms shift under pressure, and a small one even in sign. The strain energy is roughly what the even swelling would release, and hasn't been taken off.", "known_errors": "The main method was set against measurements of hydrogen in compounds: 1 of its activation energies was off by 22% (0.10 eV too high). That had too few cases for a verdict. Any other quantity here is unchecked. In tests, a still finer mesh moved barriers by up to 0.04 eV (3%) in eight cases, harder datasets at 600 eV by up to 0.01 eV (1%) in six, and a self-consistent density by as much in five. The fine mesh's own correction can be 0.2 eV (about 10%), so the path that the coarse one chose may not be quite the lowest. The cell's size wasn't tested. Relaxation volumes come from the coarse mesh, and were up to 12% off for five interstitials, and probably about 20% for copper's vacancy, though one doubtful test gave 50%. A hop that seemed to lie well under the highest had only one single point, which can miss its top.", "host": {"name": "TiSi", "structure": "FeB type", "space_group": "Pnma (62)", "r²SCAN lattice constants, Å": [6.513, 3.634, 4.994], "r²SCAN bulk modulus, under a uniform stretch with no relaxation, GPa": 155, "supercell": "96 sites, about 12 Å or more from their images", "formation energy, eV per atom": {"r²SCAN": -0.8, "r²SCAN+rVV10": -0.82, "PBEsol": -0.85, "RPBE": -0.74}, "r²SCAN mean Bader charges, e": {"Ti": 1.23, "Si": -1.23}}, "traps": "In r²SCAN, the Si vacancy binds this guest by 1.17 eV. In r²SCAN, the Ti vacancy binds this guest by 0.27 eV. Such traps lower the effective diffusivity, but not the steady permeation by interstitials.", "values": {"migration barrier along [0 1 0], eV": {"static": {"r²SCAN": 0.64, "r²SCAN+rVV10": 0.65, "PBEsol": 0.68, "RPBE": 0.6}, "with zero-point energies": {"r²SCAN": 0.66, "r²SCAN+rVV10": 0.67, "PBEsol": 0.7, "RPBE": 0.62}}, "migration barrier in all three dimensions, eV": {"static": {"r²SCAN": 0.85, "r²SCAN+rVV10": 0.87, "PBEsol": 0.87, "RPBE": 0.79}, "with zero-point energies": {"r²SCAN": 0.87, "r²SCAN+rVV10": 0.89, "PBEsol": 0.89, "RPBE": 0.81}}, "agreement": "r²SCAN, r²SCAN+rVV10, PBEsol and RPBE put the lowest static barrier from 0.60 to 0.68 eV, a spread of 13% of r²SCAN's value.", "diffusivity in the fastest direction": {"direction, in r²SCAN at 400 °C": "along [0 1 0]", "log₁₀ D, with D in m²/s": {"100 °C": {"r²SCAN": -15.2, "r²SCAN+rVV10": -15.4, "PBEsol": -15.8, "RPBE": -14.7}, "400 °C": {"r²SCAN": -11.1, "r²SCAN+rVV10": -11.2, "PBEsol": -11.4, "RPBE": -10.8}, "800 °C": {"r²SCAN": -9.2, "r²SCAN+rVV10": -9.2, "PBEsol": -9.4, "RPBE": -9.0}}, "activation energy at 400 °C, eV": {"r²SCAN": 0.69, "r²SCAN+rVV10": 0.7, "PBEsol": 0.73, "RPBE": 0.65}, "log₁₀ D₀ at 400 °C, with D₀ in m²/s": {"r²SCAN": -5.9, "r²SCAN+rVV10": -5.9, "PBEsol": -5.9, "RPBE": -5.9}}, "diffusivity in the slowest direction": {"direction, in r²SCAN at 400 °C": "along [0 0 1]", "log₁₀ D, with D in m²/s": {"100 °C": {"r²SCAN": -17.9, "r²SCAN+rVV10": -18.1, "PBEsol": -18.1, "RPBE": -17.0}, "400 °C": {"r²SCAN": -12.6, "r²SCAN+rVV10": -12.7, "PBEsol": -12.7, "RPBE": -12.1}, "800 °C": {"r²SCAN": -10.1, "r²SCAN+rVV10": -10.2, "PBEsol": -10.2, "RPBE": -9.8}}, "activation energy at 400 °C, eV": {"r²SCAN": 0.87, "r²SCAN+rVV10": 0.89, "PBEsol": 0.9, "RPBE": 0.81}, "log₁₀ D₀ at 400 °C, with D₀ in m²/s": {"r²SCAN": -6.0, "r²SCAN+rVV10": -6.0, "PBEsol": -5.9, "RPBE": -6.0}}, "r²SCAN's diffusivity of deuterium over that of H": {"100 °C": 1.07, "400 °C": 0.87, "800 °C": 0.78}, "log₁₀ of the permeability in the fastest direction, in atoms m⁻¹ s⁻¹": {"under H₂": {"100 °C": {"r²SCAN": 7.0, "r²SCAN+rVV10": 7.5, "PBEsol": 9.5, "RPBE": 5.5}, "400 °C": {"r²SCAN": 12.4, "r²SCAN+rVV10": 12.7, "PBEsol": 13.8, "RPBE": 11.6}, "800 °C": {"r²SCAN": 15.0, "r²SCAN+rVV10": 15.1, "PBEsol": 15.8, "RPBE": 14.4}}}}, "the lowest form, in r²SCAN": {"form": "The guest lies 1.99 Å from the nearest site, which is one of Ti.", "guest's nearest atoms' distances, Å": {"Ti": [1.96, 2.0, 2.03, 2.03], "Si": [2.41, 2.45, 2.46, 2.46]}, "guest's Bader charge, e": -0.55, "guest's Bader volume, Å³": 4.7, "quanta of the guest's vibrations, meV": [101, 117, 131], "relaxation volume, Å³": 0.9, "strain energy of the fixed cell, eV": 0.0, "atoms around the guest (x y z from it, Å)": "Ti 1.93 0.00 0.34; Ti -1.27 0.00 1.55; Ti -0.32 1.78 -0.92; Ti -0.32 -1.78 -0.92; Si 1.14 0.00 -2.12; Si -2.21 0.00 -1.04; Si 0.55 1.85 1.53; Si 0.55 -1.85 1.53; Si 1.11 0.00 2.93; Si -2.72 1.81 0.44; Si -2.72 -1.81 0.44"}, "the highest saddle for travel along [0 1 0], in r²SCAN": {"on a hop in which": "the guest moves 2.51 Å", "form": "The guest lies 1.64 Å from the nearest site, which is one of Si.", "guest's nearest atoms' distances, Å": {"Si": [1.7], "Ti": [1.71, 1.71]}, "guest's Bader charge, e": -0.71, "guest's Bader volume, Å³": 5.1, "quanta of the guest's vibrations across the path, meV": [120, 269], "relaxation volume, Å³": 2.7, "strain energy of the fixed cell, eV": 0.0, "atoms around the guest (x y z from it, Å)": "Si -0.28 -0.74 1.51; Ti -1.18 -0.74 -1.00; Ti 1.21 1.16 0.33; Si 0.30 1.12 -2.11; Ti 1.17 -2.54 0.33; Ti -2.11 1.12 1.55; Si 3.00 -0.71 0.40; Si 0.30 1.12 2.90; Ti 2.14 -0.70 -2.18; Si -0.28 2.93 1.45; Si 0.31 -2.52 -2.09; Ti -1.14 2.94 -0.97; Si -2.96 1.12 -1.04"}, "the highest saddle for travel in all three dimensions, in r²SCAN": {"on a hop in which": "the guest moves 2.27 Å", "form": "The guest lies 1.6 Å from the nearest site, which is one of Si.", "guest's nearest atoms' distances, Å": {"Si": [1.68], "Ti": [1.72, 1.74]}, "guest's Bader charge, e": -0.72, "guest's Bader volume, Å³": 4.8, "quanta of the guest's vibrations across the path, meV": [137, 252], "relaxation volume, Å³": 2.8, "strain energy of the fixed cell, eV": 0.0, "atoms around the guest (x y z from it, Å)": "Si 1.27 -0.62 -0.90; Ti -0.65 1.26 -0.97; Ti 0.35 -0.61 1.59; Si -2.11 -0.61 0.20; Si -1.50 1.23 1.65; Ti -0.63 -2.43 -0.96; Ti 2.65 1.23 0.28; Si 1.78 1.23 -2.31; Si -1.48 -2.41 1.63; Si 1.21 3.04 -0.85; Ti 0.34 3.04 1.56; Si 1.79 1.22 2.69; Ti 0.35 -0.60 -3.43"}, "path": {"about": "These hops can be repeated without end, with any steps between forms that differ by under 0.35 Å, which are taken to have no barrier and aren't listed. Energies here are r²SCAN's with the quicker settings, which can be 0.1 eV or more off, over form A, which is the lowest. A form with no energy wasn't fully relaxed in DFT, and its shape may be a learned potential's.", "forms": {"A": {"energy, eV": 0.0, "form": "The guest lies 1.99 Å from the nearest site, which is one of Ti.", "guest's nearest atoms' distances, Å": {"Ti": [1.96, 2.0, 2.03, 2.03], "Si": [2.41, 2.45, 2.46, 2.46]}}}, "hops": [{"from": "A", "to": "A", "in which": "the guest moves 2.51 Å", "top, eV": 0.64}]}, "run_times": ["a perfect crystal, relaxed in r²SCAN in VASP, 4 runs (2 to 8 atoms): 74 to 1,187 s each on 32 vCPUs (AMD EPYC, Intel Xeon).", "a perfect crystal, relaxed in PBEsol in VASP, 3 runs (2 to 8 atoms): 35 to 664 s each on 32 vCPUs (AMD EPYC).", "a perfect crystal, relaxed in RPBE in VASP, 3 runs (2 to 8 atoms): 33 to 858 s each on 32 vCPUs (AMD EPYC, Intel Xeon).", "a perfect crystal, relaxed in r²SCAN+rVV10 in VASP, 3 runs (2 to 8 atoms): 77 to 810 s each on 32 vCPUs (AMD EPYC, Intel Xeon).", "a reference gas, relaxed in r²SCAN in VASP, with its vibrations (2 atoms): 197 s on 16 vCPUs (AMD EPYC).", "a reference gas, relaxed in PBEsol in VASP, with its vibrations (2 atoms): 195 s on 16 vCPUs (AMD EPYC).", "a reference gas, relaxed in RPBE in VASP, with its vibrations (2 atoms): 90 s on 16 vCPUs (AMD EPYC).", "a reference gas, relaxed in r²SCAN+rVV10 in VASP, with its vibrations (2 atoms): 550 s on 16 vCPUs (AMD EPYC).", "single points in r²SCAN and r²SCAN+rVV10 in VASP, with Bader charges by critic2, and r²SCAN's levels on the fine mesh, 5 runs (96 to 97 atoms): 2,287 to 6,196 s each on 32 vCPUs (AMD EPYC, Intel Xeon).", "a PBEsol single point in VASP, on the coarse mesh, 5 runs (96 to 97 atoms): 525 to 692 s each on 16 vCPUs (AMD EPYC, Intel Xeon).", "a RPBE single point in VASP, on the coarse mesh, 5 runs (96 to 97 atoms): 429 to 635 s each on 16 vCPUs (AMD EPYC, Intel Xeon).", "a search for forms and paths with the learned potential PET-MAD-S 1.6, which only proposes structures (97 atoms): 379 s on 8 vCPUs (AMD EPYC).", "a search for forms and paths with the learned potential PET-OMat-S 1.0, which only proposes structures (97 atoms): 291 s on 8 vCPUs (AMD EPYC).", "the choice of the next runs, with any further paths from the learned potential PET-MAD-S 1.6, 3 runs: 2 to 4 s each on 4 vCPUs (AMD EPYC).", "a r²SCAN single point in VASP, to screen a proposed structure, 8 runs (97 atoms): 351 to 691 s each on 16 vCPUs (AMD EPYC, Intel Xeon).", "a r²SCAN relaxation in VASP, with the guest's force constants (97 atoms): 1,135 s on 32 vCPUs (AMD EPYC).", "a r²SCAN search for a saddle in VASP, with the guest's force constants and a descent to its ends, 3 runs (97 atoms): 1,762 to 2,785 s each on 32 vCPUs (AMD EPYC, Intel Xeon).", "PBEsol single points in VASP, with and without spin, 2 runs (97 atoms): 946 to 1,541 s each on 16 vCPUs (AMD EPYC)."]}